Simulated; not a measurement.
{"formula": "Y4PtZn3", "space_group": "P4/mmm", "property": "plasma frequency and Fermi velocity", "method": {"name": "r²SCAN", "program": "The DFT code and BoltzTraP2 26.3.1", "known_error": "In our tests on 28 metals, its plasma frequencies missed the measured ones by 13% in the median and were mostly too high, most of all in the magnets Fe and FeSn, at 1.7 and 2.6 times the measured."}, "notes": ["BoltzTraP2 interpolated the bands from 784 irreducible k-points. The sums over the Fermi surface are at 300 K, without spin–orbit coupling. The plasma frequency is Drude's, unscreened. All electrons are taken to have one mean free path λ, which isn't calculated. Correlations that make electrons heavier are left out."], "values": {"plasma_frequency_eV": 3.81, "rms_fermi_velocity_1e5_m_per_s": 4.15, "resistivity_times_mean_free_path_1e-16_ohm_m2": 15.0, "lowest_plasma_frequency_eV": 2.96, "highest_plasma_frequency_eV": 4.17, "resistivity_times_mean_free_path_along_best_axis_1e-16_ohm_m2": 13.0, "resistivity_times_mean_free_path_along_worst_axis_1e-16_ohm_m2": 21.4}, "structure": {"cell": {"a": 3.555, "c": 14.056}, "sites": [["Y", "2g", 0, 0, 0.1186], ["Y", "2g", 0, 0, 0.3733], ["Pt", "1c", 0.5, 0.5, 0], ["Zn", "1d", 0.5, 0.5, 0.5], ["Zn", "2h", 0.5, 0.5, 0.25]], "relaxed_in": "r²SCAN", "starting_structure": "a calculated one from the Alexandria database"}, "ground_state": {"method": "r²SCAN", "program": "dft", "energy_above_hull_meV_per_atom": 18, "magnetic_order": "none"}, "notes_on_the_results": {"notes": ["The plasma frequency is 4.17 eV in the ab plane and 2.96 along c, with a root mean square of 3.81. On their own k-mesh, these sums have 0.72 states per eV and atom at the Fermi level.", "The resistivity times λ is 13.0 × 10⁻¹⁶ Ω m² in the ab plane and 21.4 along c, with a harmonic mean of 15.0."]}, "run_times": {"this_property": ["r²SCAN single point with band energies, 2 runs (8 atoms, 256 k-points): 15 s (bands at 56 k-points) and 17 s (bands at 128 k-points) on 4 vCPUs (AMD EPYC).", "r²SCAN single point with band energies, 5 runs (8 atoms, 256 k-points): from 8 s (bands at 300 k-points) to 12 s (bands at 784 k-points) on 16 vCPUs (AMD EPYC), summing to 51 s.", "BoltzTraP2, band interpolation and Boltzmann transport, 4 runs (8 atoms, 8 bands): from 4 s (128 irreducible k-points) to 9 s (784 irreducible k-points) on 4 vCPUs (AMD EPYC), summing to 24 s.", "Together these used 17 vCPU-minutes."]}}